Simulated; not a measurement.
{"formula": "NbN", "space_group": "P-6m2", "property": "barrier to an atom's migration", "of": {"atom": "N", "mechanism": "vacancy", "path": "the easiest"}, "method": {"name": "r²SCAN in a supercell, on paths from nudged elastic bands in the learned potential PET-MAD", "program": "The DFT code, with UPET 0.3.1 and ASE 3.30 for the paths"}, "notes": ["The barrier is the least energy, above the lowest form of one isolated vacancy, at which the hops that were found join into an endless path. The energy to make the vacancy, its binding to other defects, and zero-point motion are left out.", "The supercell has 54 atoms and repeats every 8.6 Å, with the crystal's lattice held. The vacancy is neutral, since the crystal is a metal.", "The potential's own values and the size corrections come from structures that the learned potential PET-MAD relaxed and DFT didn't. The potential was trained on r²SCAN.", "Each energy has its own size correction, for the strain between the defect and its periodic copies, which the potential finds in a cell of 324 atoms.", "Fixed settings of the search for hops, unless a run says otherwise: BFGS relaxes the defect's forms to 0.015 eV/Å or for 150 steps, whichever comes first. A band starts with 5 to 9 images between its ends, and has springs of 1 eV/Å² and the improved tangent. FIRE moves it to 0.3 eV/Å or for 25 steps, and then, with its top image climbing and looser limits for the others, to 0.04 eV/Å or for 80 steps. A band that passes a resting place is split there. A top image that hasn't settled is then moved on its own, by BFGS. A hop is given up if its ends relax to other places, if over 0.12 eV/Å is left on its top image, or if an atom jumps over 2.2 Å between images. In a larger cell BFGS relaxes each form and saddle to 0.01 eV/Å or for 110 steps, with a saddle kept from moving along its band. Any band still running 120 minutes into the search is stopped, and so is any relaxation at 180 minutes.", "Fixed settings of DFT's correction of a hop: it takes up to 10 quasi-Newton steps, which start from the potential's force constants and move no atom over 0.2 Å. They end once the next is predicted to change the energy by under 0.02 eV, or 0.06 after the last that is allowed, and that change is added. A saddle whose first forces reach 0.15 eV/Å (rms) is also tested by a step off it, if any step is left.", "The remaining notes are on the crystal's structure and ground state.", "A real form can lie above another if it is made at high pressure or temperature. DFT can also misrank two forms, as r²SCAN puts rutile above anatase, and hcp Co above bcc."], "caution": "Some of these results are doubtful; see the notes after them.", "structure": {"cell": {"a": 2.953, "c": 2.877}, "sites": [["Nb", "1a", 0, 0, 0], ["N", "1d", "1/3", "2/3", 0.5]], "relaxed_in": "r²SCAN", "starting_structure": "a calculated one from the Materials Project"}, "values": {"barrier_eV": 3.74, "path_crosses_the_crystal": "in the ab plane", "hops_calculated_in_DFT": [{"between": "two N sites", "length_Å": 2.95, "direction": "along a", "saddle_above_the_lowest_form_eV": 3.74}], "neighbours_of_the_moving_atom": {"at_the_limiting_saddle": "4 Nb at 2.04 to 2.25 Å and 1 N at 2.25 Å", "nearest_other_atom_there": "Nb at 2.42 Å", "nearest_Nb_there_had_they_not_moved": "2.00 to 2.29 Å", "nearest_Nb_when_it_is_on_its_lattice_site": "6 at 2.23 Å"}, "size_correction_in_the_barrier_eV": -0.07, "by_the_learned_potential_alone": {"barrier_eV": 3.42, "energies_along_the_limiting_hop_without_size_correction_eV": [0.0, 1.35, 3.11, 3.48, 3.09, 1.3, 0.0], "limiting_hop_bows_by_Å": 0.5}}, "ground_state": {"method": "r²SCAN", "program": "dft", "energy_above_hull_meV_per_atom": 6, "magnetic_order": "none"}, "notes_on_the_results": {"notes": ["On the potential's vacancy and saddle, r²SCAN found forces of 0.24 eV/Å (rms). Relaxing them in r²SCAN moved atoms by up to 0.14 Å. That took 1 step for the vacancy and 4 steps for the saddle.", "Joining hops into one network in all three directions takes 6.14 eV, by a calculation that rests partly on structures which only the potential relaxed.", "The potential's own barrier is rough, as any over 3 eV is, since a potential learns few cells that are so squeezed.", "In the supercell the potential has 3.48 eV for the saddle that limits its own easiest path, and on the same structures, with no atom moved, a second potential, PET-OMat, has 3.35 eV.", "The search follows a limited number of forms and hops, and can miss a lower path. Of 3 candidate hops, 2 were followed to a saddle.", "The remaining notes are on the crystal's structure and ground state.", "The crystal lies 6 meV per atom above another structure of this formula, one built by analogy with a form of TaN, in space group P-62m."]}, "run_times": {"this_property": ["The learned potential PET-MAD, relaxations and nudged elastic bands for a vacancy's hops (53 atoms, at least 2 paths, minima and saddles relaxed again with 323 atoms): 50 s on 16 vCPUs (AMD EPYC).", "The learned potential PET-MAD, finite-difference Hessian to precondition DFT's steps, 2 runs (53 atoms): 45 to 46 s each on 4 vCPUs (AMD EPYC).", "r²SCAN single point, 7 runs (53 atoms, 5×5×5 k-mesh): 24 s to 1.9 min each on 16 vCPUs (AMD EPYC), summing to 7.7 min.", "Together these used 2.4 vCPU-hours."]}}